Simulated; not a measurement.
{"property": "capture of carriers at a defect's level", "host": "wurtzite AlN", "formula": "AlN", "space_group": "P6_3mc", "defect": "Si on a site of Al next to a vacancy of N", "symbol": "Si_Al–v_N", "level": "(-2/-3)", "series": ["Capture at the levels of Si_Al–v_N in wurtzite AlN", "Capture at the (-2/-3) level of Si_Al in wurtzite AlN, alone and with a neighbouring defect", "Capture at the (-2/-3) level of v_N in wurtzite AlN, alone and with a neighbouring defect"], "method": "Every value is calculated by DFT, and not measured, in our plane-wave PAW DFT code. Each is under its method's name: the screened hybrid HSE06; DD-r²SCAN, which is r²SCAN with a share of 1/ε∞ = 0.236 of unscreened exact exchange; the middle-range hybrid HISS; or plain r²SCAN, whose gap is too narrow. The cell has 160 sites, on r²SCAN's lattice, with one mean-value k-point and smooth cutoffs centred on 480 eV (HSE06 and HISS) and 510 eV (DD-r²SCAN and r²SCAN). Each charge's start came from a search of many sites, shapes and spins in r²SCAN and HSE06, on an earlier build. HSE06 relaxed those starts. To find two states that a downhill path joins, one charge's structure is then given the other charge and relaxed. Each method relaxed both states at those spins, and followed each along the line through the minima, with closed shells kept unpolarised. Lower electronic states were searched for at both minima's structures, and not at the other points. The points take a looser SCF tolerance than the default, which moved a test's energy by under 0.2 meV. Where the carrier leaves its orbital on the defect, the difference of the two curves is extended as a straight line. Levels have Kumagai and Oba's correction (Phys. Rev. B 89, 195205), and count from that method's own band edges. The ions beyond the cell are added, as a second vibration that a point charge displaces, to the relaxation energies, Huang–Rhys factors, light, barriers and cross-sections. Cross-sections follow Alkauskas, Yan and Van de Walle (Phys. Rev. B 90, 075202), on each method's anharmonic curves. All take HSE06's electron–phonon coupling with the bands within 26 meV of the edge, uncorrected for the cell's charge, and a point charge's Sommerfeld factor at HSE06's harmonic mean mass. That analysis is by our own code. There is no spin–orbit coupling, dispersion term, vibrational entropy or narrowing of the gap by vibrations.", "lab_check": {"result": "This kind missed most of the marks that were set before it was compared with measurements. Only its levels passed. The figures are HSE06's, mostly for Si, Ge and GaN, and no gate oxide or silicon nitride was checked.", "levels": "Passed in HSE06 and DD-r²SCAN, and missed in the other two. 55 of 57 were found, and missed by 0.13 eV on average (10% of the gap), and by up to 0.67. DD-r²SCAN's missed by 0.13, HISS's by 0.18 and r²SCAN's by 0.28. Differences within a host missed by 0.14 eV, which is 90% of their mean size, though those over 0.2 eV had the right sign in 93% of pairs. The only three in oxides (Ga₂O₃ and ZnO) were all about 0.4 eV too shallow (34 to 71% of their depth). HSE06's gaps of GaN and AlN are 8% too narrow, and the other hybrids' 5 to 16% too wide. Oxides' gaps may be further off.", "relaxation_energies": "Missed. 20 were too large by 0.17 eV on average (53% of the measured mean), as an offset and not a factor, and the other hybrids' were larger still. In GaN about 0.07 eV of that comes from how the measured ones are defined. Changes within a host were good to 28%, and those over 0.1 eV had the right sign in 96% of pairs. Ten phonon energies were 37% too low, largely as they leave out the ions beyond the cell.", "light": "Missed. All 16 energies were too low, by 0.45 eV on average (17%; DD-r²SCAN's missed by 12% and HISS's by 11%) and by up to 1.3 in ZnO, though changes over 0.2 eV within a host all had the right sign. Ten widths in GaN were within 11% on average, but their order was unreliable.", "cross_sections": "Missed badly. 30 of 44 got a value. The 16 that release under three times their relaxation energy were off by a median factor of 10, and by up to 10⁵. The other 14 were off by a median factor of about 6,000, and by up to 10¹⁰ or more, nearly all too low, as were all 7 at attractive centres.", "barriers": "Missed. The cross-sections' own had a value for only 11, which missed by 0.02 eV on average, or as much as their size. Of the 16 classical barriers on the curves, 8 were under 0.1 eV, and the rest were 0.12 to 2.3 eV. So a high barrier or a small cross-section here doesn't show that the real capture is slow."}, "known_error": "A random sample, of 69 levels of 25 defects, was repeated in HSE06 in a cell about twice as large, at one k-point. In gaps over 2 eV the levels moved by 0.3% of the gap on average, the relaxation energies by 1.5% of their mean and the barriers by 5% of theirs. In narrower gaps those were 1.3%, 7% and 27%, the last mostly in a few cases. Cross-sections typically moved under twofold, but at worst by over 10⁵ (in Ge). By the later, fuller set of those repeats, about one in nine distances between the minima, and one in seven Huang–Rhys factors, moved by 10% or more. Searching 26 crossings in all coordinates changed their barriers by about 20% of their mean, and lowered 5 by over 0.1 eV. In a small cell, VASP's HSE06 repeated 172 sums of the two relaxation energies to 0.3% of their mean in the wider gaps, and to 0.5% in the narrower. In one more it ended in another electronic state, and was 55% higher. A barrier that rests on an extended curve is rough. Searching 61 defects again, with three times the random moves, found a lower state at 7 of their 183 stable charges (4%).", "definitions": "Q is the mass-weighted distance along the straight line from the higher charge's minimum (x = 0) to the lower's (x = 1). A charge's relaxation energy is its energy at the other's structure above its own minimum. Its phonon energy is from the cell's curvature along Q about that minimum, and its Huang–Rhys factor counts the phonons in its relaxation. A barrier on the curves is the least classical energy at which the two states meet, with the carrier at its band's edge. Tunnelling or a crossing off the line can make a real activation energy far lower, and a repulsive centre's field adds to it. Marcus's is (released − λ)²/4λ, for the mean relaxation energy λ, where the two are within twofold. A capture is inverted if it releases more than the final charge's relaxation energy. Light's energies are vertical ones, between the level and that band's edge. They're given where they lie in the gap and both charges keep the carrier on the defect, and don't show that it glows. A width is at half height, for a Gaussian. It takes one vibration along the line for all those in the cell, and so is narrower than they would give wherever soft and stiff ones both take part. A cross-section is for direct capture by many phonons alone, into one final structure, and is the coefficient over √(3kT/m), with the density-of-states mass. It leaves out capture through excited or hydrogen-like states, other vibrations, Auger capture and light, so a real one can be far larger. The carrier is taken to be in its band, though many oxides trap holes by themselves. A host's atom between the sites, with an empty site beside it, has sometimes just swung aside by about 1 Å, with its bonds whole. A small v is a vacancy.", "notes_with_values_in_HSE06_unless_they_name_another_method": ["Some of these results are doubtful; see the notes after them."], "band_gap_eV": {"HSE06": 5.59, "DD-r²SCAN": 6.65, "HISS": 6.62, "r²SCAN": 4.91}, "level_above_valence_band_eV": {"HSE06": 5.13, "DD-r²SCAN": 5.48, "HISS": 5.52, "r²SCAN": 4.5}, "distance_between_the_minima_u½Å": {"HSE06": 3.84, "DD-r²SCAN": 3.91, "HISS": 4.03, "r²SCAN": 3.68}, "longest_move_of_an_atom_Å": {"HSE06": 0.71, "DD-r²SCAN": 0.71, "HISS": 0.74, "r²SCAN": 0.68}, "part_of_each_relaxation_energy_from_ions_beyond_the_cell_eV": 0.2, "states": [{"charge": -2, "net_spin_μB": 0, "structure_in_HSE06": "One Si lies 0.86 Å from a 4-fold site of Al, with 3 N at 2.06 to 2.50 Å and 3 Al at 2.39 to 2.48 Å. A 4-fold site of N is empty, 1.05 Å from the Si.", "relaxation_energy_eV": {"HSE06": 1.06, "DD-r²SCAN": 1.07, "HISS": 1.13, "r²SCAN": 0.99}, "phonon_energy_meV": {"HSE06": 41, "DD-r²SCAN": 42, "HISS": 44, "r²SCAN": 38}, "Huang_Rhys_factor": {"HSE06": 23.0, "DD-r²SCAN": 23.0, "HISS": 23.0, "r²SCAN": 22.0}}, {"charge": -3, "net_spin_μB": 1, "structure_in_HSE06": "One Si lies 0.83 Å from a 4-fold site of N, with 4 Al at 2.33 to 2.78 Å and 3 N at 2.65 to 2.98 Å. A 4-fold site of Al is empty, 1.06 Å from the Si. Of the host's other atoms, these have drawn together: N–Al from 3.08 to 2.17 Å.", "relaxation_energy_eV": {"HSE06": 1.11, "DD-r²SCAN": 1.26, "HISS": 1.33, "r²SCAN": 1.09}, "phonon_energy_meV": {"HSE06": 35, "DD-r²SCAN": 36, "HISS": 36, "r²SCAN": 34}, "Huang_Rhys_factor": {"HSE06": 28.0, "DD-r²SCAN": 31.0, "HISS": 33.0, "r²SCAN": 28.0}}], "electron_capture": {"reaction": "Si_Al–v_N(-2) + e⁻ → Si_Al–v_N(-3)", "centre": "repulsive", "energy_released_eV": {"HSE06": 0.46, "DD-r²SCAN": 1.17, "HISS": 1.1, "r²SCAN": 0.4}, "barrier_on_the_curves_eV": {"DD-r²SCAN": 0.0, "HISS": 0.02}, "Marcus's_barrier_eV": {"HSE06": 0.09, "DD-r²SCAN": 0.0, "HISS": 0.0, "r²SCAN": 0.1}, "absorbed_light_that_frees_the_carrier_eV": {"HSE06": 1.52, "DD-r²SCAN": 2.24, "HISS": 2.23, "r²SCAN": 1.39}, "direct_multiphonon_cross_section_at_300_K_cm²": {"HSE06": 6.7e-22, "DD-r²SCAN": 1.3e-19, "HISS": 8.7e-20, "r²SCAN": 4.8e-22}, "its_range_among_the_hybrids_in_decades": 2.3, "in_HSE06": {"coupling_eV_per_u½Å": 0.0073, "coupling_taken_at": "Si_Al–v_N(-3)", "Sommerfeld_factor_at_300_K": 0.00012, "coefficient_at_300_K_cm³_per_s": 1.4e-14, "cross_section_cm²": {"150 K": 2.8e-24, "450 K": 8.2e-21}, "its_activation_energy_near_300_K_eV": 0.18}}, "hole_capture": {"reaction": "Si_Al–v_N(-3) + h⁺ → Si_Al–v_N(-2)", "centre": "attractive", "energy_released_eV": {"HSE06": 5.13, "DD-r²SCAN": 5.48, "HISS": 5.52, "r²SCAN": 4.5}, "barrier_on_the_curves_eV": {"HSE06": "over 2.5", "DD-r²SCAN": "over 2.5", "HISS": "over 2.5", "r²SCAN": "over 2.5"}, "Marcus's_barrier_eV": {"HSE06": "over 2.5", "DD-r²SCAN": "over 2.5", "HISS": "over 2.5", "r²SCAN": "over 2.5"}, "emitted_light_eV": {"HSE06": 4.07, "DD-r²SCAN": 4.4, "HISS": 4.39, "r²SCAN": 3.51}, "its_width_at_0_K_eV": {"HSE06": 0.4, "DD-r²SCAN": 0.4, "HISS": 0.4, "r²SCAN": 0.4}, "doubts_on_the_cross_section": "In HSE06 the capture releases over three times its relaxation energy, where one vibration gives far too little, and other routes usually take over. An attractive centre often captures much faster through its hydrogen-like states.", "direct_multiphonon_cross_section_at_300_K_cm²": {"HSE06": "under 1e-24", "DD-r²SCAN": "under 1e-24", "HISS": "under 1e-24", "r²SCAN": "under 1e-24"}, "in_HSE06": {"coupling_eV_per_u½Å": 0.011, "coupling_taken_at": "Si_Al–v_N(-2)", "Sommerfeld_factor_at_300_K": 47.0}}, "agreement_between_methods": {"the_level_lies": {"in the gap's upper half": "HSE06, DD-r²SCAN, HISS and r²SCAN"}, "the_lower_barrier_on_the_curves_is": {"the electron's": "HSE06, DD-r²SCAN, HISS and r²SCAN"}, "the_electron's_capture_is": {"not inverted": "HSE06, DD-r²SCAN, HISS and r²SCAN"}, "the_hole's_capture_is": {"inverted": "HSE06, DD-r²SCAN, HISS and r²SCAN"}, "range_of_λ_among_the_hybrids_as_percent_of_its_mean": 12}, "atoms_in_HSE06": {"orbital_that_takes_the_carrier": "By Löwdin's projections at x = 0.5 and one k-point, which can make like atoms differ, it has 37% on Si1 (mostly s), 8% on Al2 (mostly p), 8% on N3 (mostly p), 7% on Al3 (mostly p), 7% on N1 (mostly p) and 7% on N2 (mostly p), and 2% on the half of the atoms that is furthest from the defect.", "bonds_and_near_distances_that_change_most_Å_from_-2_to_-3": ["N1–Al6 3.144 → 2.172", "N1–Si1 2.065 → 2.975", "Al6–N4 1.920 → 2.137", "Al1–Si1 2.475 → 2.345", "Al4–N1 1.887 → 1.802", "N1–Al5 1.885 → 1.801"], "columns": "atom | place at x = 0, in Å from the defect's middle | move to x = 1, in Å | moments at x = 0 and 1, in μB | Bader charges likewise", "nearest_atoms": ["Si1 | 0.40 -0.24 0.24 | -0.13 0.10 -0.17 | 0.00 0.36 | -1.19 -1.98", "Al1 | -0.26 0.15 -2.11 | -0.08 0.05 -0.06 | 0.00 0.04 | 2.31 2.35", "Al2 | -0.28 2.05 0.47 | -0.04 0.03 -0.05 | 0.00 0.09 | 2.33 2.33", "Al3 | -1.91 -0.77 0.47 | -0.03 0.02 -0.05 | 0.00 0.09 | 2.33 2.34", "N1 | 1.08 -0.62 2.15 | 0.09 -0.05 0.70 | 0.00 0.03 | -2.40 -2.45", "N2 | 1.14 -2.54 -0.26 | 0.02 -0.09 -0.03 | 0.00 0.08 | -2.37 -2.38", "N3 | 2.79 0.29 -0.26 | 0.06 0.02 -0.03 | 0.00 0.09 | -2.37 -2.37", "Al4 | 1.12 -2.41 2.76 | 0.03 -0.07 0.12 | 0.00 0.00 | 2.48 2.48", "Al5 | 2.65 0.24 2.75 | 0.07 0.01 0.12 | 0.00 0.00 | 2.48 2.48", "Al6 | 1.13 -0.65 5.29 | 0.01 -0.01 -0.27 | 0.00 0.00 | 2.48 2.49", "N4 | 1.15 -0.67 7.21 | 0.00 0.00 -0.06 | 0.00 0.00 | -2.49 -2.47"]}, "curves_in_HSE06": {"columns": "x | Q in u½Å | the cell's energy in eV above its own minimum, of Si_Al–v_N(-2) | of Si_Al–v_N(-3). Brackets mark a point that the curve leaves out, as one charge's electrons are changing their state there or before it, and a dash one that wasn't obtained.", "points": ["-0.60 | -2.30 | 2.688 | (4.402)", "-0.49 | -1.88 | 1.470 | 3.096", "-0.36 | -1.38 | 0.636 | 2.118", "-0.27 | -1.03 | 0.303 | 1.662", "0.00 | 0.00 | 0.000 | 0.910", "0.17 | 0.64 | 0.061 | 0.643", "0.33 | 1.28 | 0.195 | 0.440", "0.50 | 1.92 | 0.354 | 0.275", "0.67 | 2.56 | 0.515 | 0.141", "0.83 | 3.20 | 0.677 | 0.042", "1.00 | 3.84 | 0.862 | 0.000", "1.32 | 5.06 | 1.546 | 0.330", "1.41 | 5.40 | 1.938 | 0.637", "1.54 | 5.92 | 2.902 | 1.482", "1.65 | 6.34 | 4.208 | 2.699"]}, "host_crystal": {"primitive_cell_Å": ["3.1071 0.0000 0.0000", "-1.5536 2.6908 0.0000", "0.0000 0.0000 4.9789"], "supercell_matrix": [[-4, 0, 0], [1, -2, 2], [2, 5, 0]], "nearest_image_Å": 12.4, "means_over_directions_in_r²SCAN": {"optical_permittivity": 4.24, "static_permittivity": 8.23, "mean_longitudinal_optical_phonon_meV": 113}, "masses_of_one_band_and_valley_in_HSE06": {"electron": {"density_of_states": 0.3, "harmonic_mean": 0.3}, "hole": {"density_of_states": 1.6, "harmonic_mean": 0.64}}}, "notes_on_the_results": {"notes_with_values_in_HSE06_unless_they_name_another_method": ["Si_Al–v_N(-2) is never the lowest charge (a negative U), by at least 0.01 eV: -1 and -3 are equal at 5.14 eV from the valence band's edge.", "In HSE06, DD-r²SCAN, HISS and r²SCAN an atom moves by over 0.6 Å, so one straight vibration describes the change only roughly."]}, "run_times": ["HSE06 relaxation and search for lower electronic states in our DFT code, 3 runs (159 atoms): 17 to 29 s each on one H100.", "HSE06 in our DFT code: both charges' relaxations, the points of both curves, and the searches for lower electronic states (159 atoms): 118 s on one H100.", "HSE06 relaxation of the perfect supercell, and band edges in the primitive cell, in our DFT code (160 atoms): 16 s on one H200.", "HSE06 electron–phonon couplings with the band edges in our DFT code (159 atoms): 77 s on one H100.", "DD-r²SCAN in our DFT code: both charges' relaxations, the points of both curves, and the searches for lower electronic states (159 atoms): 166 s on one H100.", "DD-r²SCAN relaxation of the perfect supercell, and band edges in the primitive cell, in our DFT code (160 atoms): 17 s on one H200.", "HISS in our DFT code: both charges' relaxations, the points of both curves, and the searches for lower electronic states (159 atoms): 190 s on one H100.", "HISS relaxation of the perfect supercell, and band edges in the primitive cell, in our DFT code (160 atoms): 34 s on one H200.", "r²SCAN in our DFT code: both charges' relaxations, the points of both curves, and the searches for lower electronic states (159 atoms): 656 s on 32 vCPUs (AMD EPYC 9755).", "r²SCAN relaxation of the perfect supercell, and band edges in the primitive cell, in our DFT code (160 atoms): 12 s on one H200."]}